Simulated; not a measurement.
{"what": "the Al 2p and O 1s XPS lines at a defect", "defect": "Al in place of Zn", "passivant": "H", "place": "2.3 Å into the amorphous InGaZn₄O₇ from interface 1, amorphous InGaZn₄O₇ under amorphous Al₂O₃", "stack": "amorphous Al₂O₃ on amorphous InGaZn₄O₇", "model": "The clean cell has 273 atoms and is 11.0 × 11.0 Å in the plane. It repeats 14 Å of amorphous InGaZn₄O₇ and 11 Å of amorphous Al₂O₃, with no vacuum. The periodic stack has 14 Å of amorphous InGaZn₄O₇ and 11 Å of amorphous Al₂O₃, with two abrupt interfaces and no hydrogen. Both glasses were melted and quenched together, with walls to keep their cations from mixing, on the learned potential NEP89, and then annealed on the learned potential PET-MAD, while a restraint kept the layers from polarising along the normal. This one was chosen from 10 that r²SCAN relaxed, by their energies, gaps, built-in fields and odd coordinations. r²SCAN aged it by keeping whichever of 490 local disturbances lowered it, and relaxed its atoms and its period at a fixed area. The disorder of so small a cell leaves a built-in field of about 0.6 V/nm in the amorphous Al₂O₃, in r²SCAN. It is one model of many possible local structures.", "method": "XPS binding energies by ΔSCF in VASP 6.6.1, with plane waves to 420 eV and PAW potentials, in the screened hybrid HSE06, the meta-GGA r²SCAN and the GGA PBEsol, each self-consistent. A binding energy is the total energy with one core electron taken from one atom, less the ground state's, with the atoms held. The valence electrons relax about the hole. The hole is spherical and has no spin, and the other core electrons are frozen, so there are no multiplets, spin–orbit splittings, satellites or widths. The structures were relaxed beforehand in our DFT code's HSE06. The runs have the one k-point (¼, ¼, ¼). The electron leaves the cell, and the hole's periodic images are removed by this study's own solution of Komsa and Pasquarello's model, with the layers' calculated optical permittivities. That leaves a lone hole at its nearest interface, with the thick layer on each side going on for ever, and with any layer of under 8.5 Å between them as it is. No layer has free carriers. The defect has the lowest form that a search found near its site, from starts that were built by rule or proposed by learned potentials. It's named as it was built, and its bonds show what it became. Only a few of the added and near atoms have a hole. Most near ones were picked for a bond to an added atom or for the largest change of their potential in our DFT code, so they aren't typical. Each charge has the spin that a search for lower electronic states found in our DFT code, and keeps it with the hole. Of the charges that stayed at the defect, those given are up to three that HSE06 has lowest as the Fermi level crosses the upper half of the gap of amorphous InGaZn₄O₇, with the one at its top, and the neutral one of a bare O vacancy. None under −4 was tried, and those over +4 only for some impurities and added protons. The defect's own images are removed by that model too, with static permittivities, and its cell is lined up with the clean stack at the far atoms. The PAW files are Al_GW, Ga_d, H, In_d, O and Zn. VASP's warning from BRMIX comes once, as a charged cell's run starts from neutral atoms' densities, and is harmless there. Where mixing didn't settle, a run went on by direct minimisation, and any error from FEXCP is that first try's.", "known_errors": "Against measurements, this study's HSE06 values (r²SCAN's at metals) were off on average by 0.32 eV (28.4%) in 55 shifts of atoms at interfaces or defects (with the right sign in 50 of the 51 of 0.3 eV or more), 0.33 eV (12.1%) in 16 shifts between layers (with the right sign in 16 of the 16 of 0.3 eV or more) and 0.42 eV (42% of a typical shift of 1 eV) in 38 lines counted from another element's or from a metal's Fermi level. Our marks are 25% with nine right signs in ten for each of the first two groups, and 0.5 eV for the third. By those, the first misses. Without GeO₂'s values, whose miss led us to change Ge's PAW file, the first group was 0.29 eV (26.6%) off, and the first misses. 49 more measured values have no calculated one. A measured peak's assignment to a bonding is itself often inferred, and some were measured on another shell, as Ga's and Ge's 3d. Of the shifts in the first two groups, O's 12 were 0.50 eV (32.1%) off. As a test of the frozen core, HSE06's shifts between gas molecules were set against all-electron ΔSCF in PySCF: Al 2p was, on average over 2 shifts, 0.15 eV (12%) off; O 1s was, on average over 15 shifts, 0.02 eV (1%) off. In r²SCAN, a cell of twice the area moved six shifts in three clean stacks by up to 0.04 eV (4% of a shift of 1 eV), and a 4 × 4 mesh of k-points by up to 0.01. A shift between two layers includes this model's interface dipole. Its error can only be judged from the band offsets, which have the functional's own error too. Over this study's defects the size checks average 0.02, 0.03 and 0.07 eV at charges 0, ±1 and ±2 (about 9, 3 and 6% of the initial-state changes), though far-reaching forms have none. At ±3 and ±4, where few have one, the correction for the defect's images averages 0.4 eV (25%). No higher charge has one, so those are the least sure. ", "notes": ["With the defect in charge +2, 5 bonds beyond the defect's own atoms have formed or broken, so the changes include a rearrangement of the stack."], "conventions": "A shift is positive where the binding energy is higher, and counts from a layer's mean line in the clean stack: Al 2p and O 1s from that of the amorphous Al₂O₃ and O 1s from that of the amorphous InGaZn₄O₇. A mean line is that of the layer's regular inner atoms, with their mean initial state and the mean screening of up to three of them. A shift's initial-state part is that of the core's Kohn–Sham level in the ground state, and its final-state part is the rest, which comes from how the hole is screened. Where both layers have an element, each atom's shift counts from the layer in which it lies. No shift between the two layers is given, since this model's interface dipole is probably far from a real stack's. Each binding energy is calculated as a difference from the same line in a gas, and put on an absolute scale by the measured Al 2p at 79.33 eV in Al(C₅H₇O₂)₃ (as given in Schaaf, Lawrence Berkeley Laboratory preprint LBL-4176, 1975, on an old scale that is probably about 0.2 eV low) and O 1s at 539.9 eV in H₂O (as given in Huang, J. Chem. Theory Comput., 20, 7990, 2024). A shift uses no measured value. The valence edge of amorphous InGaZn₄O₇ is its bulk's, at the layer's middle in the clean stack, in each functional's own bands, and a crystal's includes spin–orbit coupling. Its distance from this cell's last filled level is our DFT code's, with r²SCAN's for PBEsol. A measurement from the Fermi level is higher by that level's height over the edge. An IAO charge is an atom's charge in our DFT code's intrinsic atomic orbitals, in HSE06, without the hole. Atoms keep their numbers in the clean stack. A depth counts from the plane that divides two layers, which an interface's own atoms can lie on either side of. Interface 1 is amorphous InGaZn₄O₇ under amorphous Al₂O₃. Interface 2 is amorphous InGaZn₄O₇ over amorphous Al₂O₃. Added atoms follow the last. A change is an atom's binding energy with the defect, less its own in the clean stack. Places in Å count from the defect's centre, with z across the layers.", "mean_lines_of_the_clean_stack": [{"line": "O 1s", "layer": "amorphous InGaZn₄O₇", "inner_atoms": 42, "of_which_a_hole_counts_in_the_mean": 3, "shift_eV": "the zero", "O 1s binding energy from the valence edge of amorphous InGaZn₄O₇, eV": {"HSE06": 527.95, "r²SCAN": 528.76, "PBEsol": 529.07}, "standard_deviation_of_their_initial_state_shifts_in_PBEsol_eV": 0.35, "slope_of_the_layer's_initial_state_shifts_along_z_in_PBEsol_eV_per_nm": -0.35, "part of the line that is screening by the other layers, in the continuum model, eV": 0.03}, {"line": "Al 2p", "layer": "amorphous Al₂O₃", "inner_atoms": 26, "of_which_a_hole_counts_in_the_mean": 3, "shift_eV": "the zero", "Al 2p binding energy on a scale that puts the mean O 1s line of the amorphous Al₂O₃ at 531 eV, eV": {"HSE06": 74.61, "r²SCAN": 74.56, "PBEsol": 74.47}, "standard_deviation_of_their_initial_state_shifts_in_PBEsol_eV": 0.28, "slope_of_the_layer's_initial_state_shifts_along_z_in_PBEsol_eV_per_nm": 0.39, "part of the line that is screening by the other layers, in the continuum model, eV": -0.05}, {"line": "O 1s", "layer": "amorphous Al₂O₃", "inner_atoms": 34, "of_which_a_hole_counts_in_the_mean": 3, "shift_eV": "the zero", "standard_deviation_of_their_initial_state_shifts_in_PBEsol_eV": 0.35, "slope_of_the_layer's_initial_state_shifts_along_z_in_PBEsol_eV_per_nm": 0.39, "part of the line that is screening by the other layers, in the continuum model, eV": -0.05}], "the_same_atoms_in_the_clean_stack": [{"atom": "O122", "place": "2.9 Å into the amorphous InGaZn₄O₇ from interface 1", "bonds_angstrom": {"Zn28": 1.937, "Zn61": 2.002, "Zn23": 2.039, "In22": 2.135}, "iao_charge": -1.24, "O 1s shift, eV": {"HSE06": -0.48, "r²SCAN": -0.42, "PBEsol": -0.35}, "parts_of_PBEsol's_shift_eV": {"initial_state": -0.49, "final_state": 0.14}}, {"atom": "O118", "place": "0.5 Å into the amorphous InGaZn₄O₇ from interface 1", "bonds_angstrom": {"Al166": 1.788, "Zn38": 1.929, "Zn52": 1.979, "Zn45": 2.248}, "iao_charge": -1.18, "O 1s shift, eV": {"HSE06": 0.31, "r²SCAN": 0.35, "PBEsol": 0.36}, "parts_of_PBEsol's_shift_eV": {"initial_state": -0.15, "final_state": 0.51}}], "with_the_defect": [{"charge": "+2", "net_spin_moment_mu_B": 0, "Fermi levels at which our DFT code's HSE06 has it lowest of the charges that stayed at the defect, in eV over the valence edge of amorphous InGaZn₄O₇ where that layer comes nearest, in a gap of 2.47 eV": [0.0, 2.47], "place": "2.2 Å into the amorphous InGaZn₄O₇ from interface 1", "new_bonds_angstrom": {"Zn61–O228": 2.09, "Zn62–O258": 2.29, "O102–Al274": 1.92, "O118–Al274": 2.03, "O122–H275": 0.96, "O142–Al274": 1.82, "O219–Al274": 1.78, "O249–Al274": 1.89}, "broken_bonds_angstrom": {"Zn61–O122": 3.54, "Zn62–O239": 2.84, "Zn64–O219": 2.54}, "atoms_with_a_hole": [{"atom": "Al274", "which": "added", "place": "2.3 Å into the amorphous InGaZn₄O₇ from interface 1", "bonds_angstrom": {"O219": 1.778, "O142": 1.817, "O249": 1.894, "O102": 1.921, "O118": 2.032}, "iao_charge": 1.15, "Al 2p shift, eV": {"HSE06": 0.5, "r²SCAN": 0.43, "PBEsol": 0.37}, "parts_of_PBEsol's_shift_eV": {"initial_state": 0.78, "final_state": -0.41}}, {"atom": "O122", "which": "bonded to the added H", "place": "2.9 Å into the amorphous InGaZn₄O₇ from interface 1", "bonds_angstrom": {"H275": 0.963, "Zn28": 1.966, "Zn23": 2.083, "In22": 2.218}, "iao_charge": -0.97, "O 1s shift, eV": {"HSE06": 2.04, "r²SCAN": 2.03, "PBEsol": 1.85}, "parts_of_PBEsol's_shift_eV": {"initial_state": 0.85, "final_state": 1.0}, "change_eV": {"HSE06": 2.52, "r²SCAN": 2.45, "PBEsol": 2.2}, "parts_of_PBEsol's_change_eV": {"initial_state": 1.34, "final_state": 0.86}}, {"atom": "O118", "which": "bonded to the added Al", "place": "0.6 Å into the amorphous InGaZn₄O₇ from interface 1", "bonds_angstrom": {"Al166": 1.834, "Zn38": 1.963, "Zn52": 1.998, "Al274": 2.032}, "iao_charge": -1.05, "O 1s shift, eV": {"HSE06": 1.33, "r²SCAN": 1.34, "PBEsol": 1.28}, "parts_of_PBEsol's_shift_eV": {"initial_state": 0.68, "final_state": 0.6}, "change_eV": {"HSE06": 1.02, "r²SCAN": 0.99, "PBEsol": 0.92}, "parts_of_PBEsol's_change_eV": {"initial_state": 0.83, "final_state": 0.09}}], "near_atoms_angstrom": {"O219": [0.61, -0.81, -1.25], "Zn28": [-1.42, -0.81, -1.28], "Al274": [1.98, -1.06, -0.14], "H275": [-1.98, 1.06, 0.14], "O81": [0.16, 2.35, -0.7], "O118": [1.05, -1.64, 1.57], "O239": [-0.86, 0.14, 2.35], "O142": [2.36, 0.52, 0.68], "O122": [-2.23, 0.9, -0.77], "O123": [-2.12, -1.88, 0.24], "Zn61": [-2.34, -1.11, 2.14], "Zn23": [-1.35, 2.34, -1.99], "O249": [3.34, -0.89, -1.45], "O102": [2.48, -2.91, -0.07], "O116": [-2.81, 2.01, 2.39], "Zn38": [2.61, -2.76, 1.93], "In22": [-4.24, 1.68, -1.28], "Al185": [-2.91, 3.56, 1.49], "O197": [-3.54, 3.32, -0.11]}, "PBEsol's initial-state changes of the near atoms' lines, with no hole, eV": {"O219 1s": 0.38, "Zn28 2p": 0.6, "O81 1s": 0.51, "O118 1s": 0.83, "O239 1s": 0.12, "O142 1s": 0.49, "O122 1s": 1.34, "O123 1s": 0.55, "Zn61 2p": 0.86, "Zn23 2p": 0.41, "O249 1s": 0.55, "O102 1s": 0.58, "O116 1s": 0.21, "Zn38 2p": 0.65, "In22 3d": 0.53, "Al185 2p": 0.32, "O197 1s": 0.38}}], "agreement_of_the_functionals_on_the_changes": {"margin": 0.1, "all methods": {"on_each_atom's_sign": {"agree": 2, "disagree": 0}, "on_each_pair's_order": {"agree": 1, "disagree": 0}}, "r²SCAN against HSE06": {"on_each_atom's_sign": {"agree": 2, "disagree": 0}, "on_each_pair's_order": {"agree": 1, "disagree": 0}, "mean_difference": -0.05, "mean_absolute_difference_as_percent_of_the_mean_size": 2.8, "mean_absolute_difference_in_changes_between_atoms_as_percent_of_their_mean_size": 2.7}, "PBEsol against HSE06": {"on_each_atom's_sign": {"agree": 2, "disagree": 0}, "on_each_pair's_order": {"agree": 1, "disagree": 0}, "mean_difference": -0.21, "mean_absolute_difference_as_percent_of_the_mean_size": 11.9, "mean_absolute_difference_in_changes_between_atoms_as_percent_of_their_mean_size": 14.7}}, "median minutes for one hole on 32 CPUs, with each functional starting from the last one's orbitals": {"PBEsol": 6.9, "r²SCAN": 6.3, "HSE06": 55.7}, "run_times": ["single points of the ground state in VASP, in PBEsol, then r²SCAN, then HSE06, 2 runs (273 to 274 atoms): 4,452 to 5,150 s each on 32 vCPUs (AMD EPYC, Intel Xeon).", "single points with a core hole in VASP, in PBEsol, then r²SCAN, then HSE06, 14 runs (273 to 274 atoms): 3,255 to 10,407 s each on 32 vCPUs (AMD EPYC, Intel Xeon)."]}